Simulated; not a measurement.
{"material": "amorphous SiO₂/largely crystalline HfO₂ with an oxide layer of 50% Ba and 50% W", "family": "dipole layers between amorphous silica and largely crystalline hafnia", "design": {"dopant": "Ba", "codopant": "W", "share": 50}, "added_cations_1e14_per_cm2": {"Ba": 3.63, "W": 3.63}, "method": "Learned potentials made this structure. NEP89 quenched the two films, and PET-MAD relaxed them, and then, with every mass set to 25 u, melted the middle of the stack at 5000 K, held it at 3200 K for 4.5 ps, cooled it to 1400 K in 9 ps and then to 100 K, and relaxed it. r²SCAN at 500 eV (PAW, Γ point, dipole correction) then relaxed it for up to 12 steps, towards 0.12 eV/Å. Atoms tagged 0 stayed where the potentials put them, and those tagged 2 moved as one body. The undoped stacks' and crystalline oxides' values were calculated beforehand in the DFT code, with the same PAW files. A threshold shift is the vacuum step of a blank, which is the same stack with a layer of HfO₂, less this stack's.", "check_against_measurements": "This method missed its check: for six elements, differences between mean shifts were 0.32 V off, where 0.25 was allowed and predicting no change gives 0.44. That supports a large change's direction, and not its size. The other quantities are unchecked. No measured shift was compared for Ba. No measured shift was compared for W.", "limits": "There is no silicon channel, gate metal or fixed charge, and the layer was put at the interface by hand. The potentials have no explicit long-range electrostatics. PET-MAD's energies favour large dipoles more than r²SCAN's do, so it probably exaggerates differences between layers. The slab's free faces can set its gap. The melt's height is fixed by an assumed volume for each oxide, which the added thickness mostly repeats.", "note": "This is one small glass. Its step scatters from glass to glass by 0.6 to 1.2 V, depending on the layer, so only the mean of many is a prediction. A state's shares are as the DFT code divides it among the atoms, and another division would give other shares.", "zero_of_the_shifts": "The blank only adds HfO₂ to HfO₂, which should shift nothing, yet its vacuum step lies 0.26 ± 0.05 V from that of the stack with no layer, for an unknown cause. So the zero of these shifts is unsure by about that much, and those from the blank were mostly more negative than the measured ones.", "threshold_shift_of_all_cells_V": {"mean": -0.804, "standard_error": 0.086, "cells": 128, "mean_from_the_stack_with_no_layer": -0.54}, "r2SCAN": {"vacuum_step_hafnia_less_silica_eV": -1.616, "slab_gap_eV": 2.94, "highest_filled_state_shares": {"Si": 0.05, "O": 0.91, "Hf": 0.0, "W": 0.0, "Ba": 0.04}, "lowest_empty_state_shares": {"Si": 0.0, "O": 0.39, "Hf": 0.04, "W": 0.55, "Ba": 0.01}, "threshold_shift_V": 0.655, "largest_force_left_eV_per_angstrom": 0.118, "dopants": {"Ba": {"effective_coordination_number": 4.4, "oxygen_bond_angstrom": 2.665, "share_of_its_oxygens_on_Si": 0.5, "share_of_its_oxygens_on_Hf": 0.17}, "W": {"effective_coordination_number": 4.26, "oxygen_bond_angstrom": 1.825, "share_of_its_oxygens_on_Si": 0.0, "share_of_its_oxygens_on_Hf": 0.44}}, "Si_O_Si_bridges": 46, "oxygens_on_one_Si": 4, "O_O_bonds": 0}, "structure_from_the_learned_potentials": {"cell_angstrom": [10.5, 10.5, 30.0], "elements": "Si O Si O O Si Si O Si O O O O Si O Si O O O O Si O Si O O Si Si Si O O O O Si O O Si O O O Si O O O Si O Si O O O O O O O Si Si O O O O O O O Si Si Si O Si O O Si O O Hf Hf Hf Hf Hf O O O Hf Hf O Hf Hf O O O O O O Hf O O O O O O Hf Hf O Hf O O O O O O Hf O O O Hf O Hf O Hf Hf O O O O O Hf O Hf O O O O O Hf Hf O Hf Hf O O O O O O O O W O Ba O O O O O Ba O W O Ba W O W O Ba O O O O O O", "tags": "111100101001000000000101111000010101001010100010101100110001111111110011222122222111221121121212111112121112121222121121221212121221122121112122111111111111111111111111", "positions_angstrom": [[6.89, 4.737, 8.961], [5.873, 2.702, 11.443], [3.065, 5.644, 11.242], [1.642, 9.2, 12.232], [0.617, 8.298, 5.635], [5.634, 7.336, 8.315], [7.077, 3.832, 11.715], [6.863, 6.361, 8.765], [0.152, 8.795, 11.709], [8.092, 10.269, 7.711], [0.619, 5.64, 5.77], [5.016, 7.952, 9.654], [3.835, 1.949, 5.144], [0.667, 4.243, 6.6], [4.625, 6.351, 7.489], [8.202, 0.136, 6.116], [4.425, 3.103, 7.386], [7.179, 9.641, 5.304], [0.771, 4.534, 8.199], [8.822, 2.155, 8.345], [4.677, 1.736, 8.224], [5.38, 4.307, 9.439], [8.435, 2.931, 6.978], [2.488, 9.982, 9.843], [10.224, 2.939, 14.4], [5.078, 8.004, 11.286], [4.68, 3.275, 10.507], [1.352, 7.004, 6.23], [7.817, 1.752, 5.993], [5.42, 7.312, 5.143], [9.778, 3.491, 6.278], [0.216, 8.698, 10.08], [3.579, 0.453, 5.787], [8.037, 2.95, 12.699], [2.006, 3.444, 6.168], [2.839, 10.126, 11.455], [9.753, 10.49, 5.636], [1.272, 7.04, 7.864], [4.247, 9.367, 11.695], [5.799, 8.831, 5.709], [2.828, 1.022, 12.166], [2.869, 7.014, 5.682], [3.643, 4.134, 11.421], [7.788, 0.97, 8.759], [6.238, 1.427, 8.548], [0.658, 9.84, 6.132], [7.772, 4.196, 10.235], [2.009, 0.063, 5.578], [0.072, 5.966, 10.187], [0.725, 9.852, 7.741], [8.148, 0.756, 10.351], [9.684, 10.082, 12.068], [3.978, 0.544, 7.365], [3.627, 3.347, 5.99], [0.185, 5.943, 11.809], [0.222, 0.758, 9.83], [5.976, 8.555, 7.302], [4.214, 4.76, 5.391], [7.401, 4.099, 7.501], [6.443, 8.177, 12.026], [10.175, 7.397, 12.337], [4.004, 2.061, 9.667], [9.615, 3.218, 12.958], [1.163, 5.882, 9.0], [9.655, 0.876, 11.021], [6.499, 5.086, 12.445], [0.968, 9.925, 9.304], [9.873, 4.745, 12.465], [4.566, 9.791, 5.226], [4.319, 6.324, 5.886], [1.762, 5.762, 12.203], [2.622, 5.849, 9.705], [6.849, 4.438, 23.325], [9.436, 2.685, 24.424], [4.186, 9.687, 24.417], [2.596, 4.492, 19.477], [9.438, 9.685, 24.421], [8.29, 0.938, 24.849], [5.44, 6.186, 22.841], [2.718, 6.187, 23.036], [1.602, 4.438, 23.328], [5.204, 6.234, 20.677], [4.029, 4.434, 20.971], [10.498, 2.557, 20.76], [9.436, 6.184, 24.423], [5.48, 4.441, 24.8], [9.321, 7.87, 20.782], [1.374, 7.951, 21.153], [0.23, 7.94, 24.79], [6.554, 7.95, 21.187], [6.603, 9.716, 19.294], [1.603, 7.938, 23.32], [3.119, 8.342, 17.261], [8.288, 4.438, 24.852], [5.754, 9.092, 16.575], [0.229, 4.433, 24.798], [6.644, 6.244, 19.24], [1.332, 0.934, 21.166], [2.67, 7.926, 19.225], [2.551, 0.965, 19.448], [4.006, 0.966, 20.944], [6.852, 7.933, 23.322], [4.064, 8.036, 20.72], [2.715, 2.69, 23.04], [9.35, 0.86, 21.056], [1.249, 2.662, 19.247], [6.411, 2.595, 19.132], [0.191, 2.68, 22.842], [5.141, 2.686, 20.719], [7.97, 6.184, 23.03], [6.62, 6.656, 15.335], [5.437, 2.696, 22.84], [6.853, 0.938, 23.322], [2.715, 9.688, 23.028], [10.487, 9.647, 20.678], [5.479, 0.939, 24.789], [7.905, 0.912, 19.569], [5.193, 9.755, 20.709], [8.289, 7.931, 24.849], [6.603, 4.38, 21.118], [7.965, 2.69, 23.035], [3.039, 7.942, 24.847], [9.094, 9.76, 19.182], [4.186, 2.689, 24.426], [1.435, 9.684, 19.244], [1.6, 0.938, 23.322], [3.157, 2.806, 15.123], [3.039, 0.936, 24.848], [3.828, 6.121, 19.137], [0.188, 9.689, 22.836], [5.48, 7.938, 24.793], [7.804, 8.084, 19.431], [7.598, 4.392, 19.274], [3.039, 4.441, 24.857], [4.188, 6.188, 24.426], [0.121, 6.295, 20.734], [5.438, 9.684, 22.833], [6.826, 2.199, 15.092], [8.921, 2.782, 19.548], [3.994, 9.983, 18.919], [0.195, 6.183, 22.843], [1.173, 4.452, 21.135], [0.229, 0.933, 24.796], [7.962, 9.685, 23.04], [8.132, 7.458, 15.727], [5.13, 3.692, 16.8], [10.296, 4.314, 16.552], [8.288, 8.989, 14.86], [6.571, 0.976, 21.188], [8.306, 7.612, 17.541], [2.442, 4.131, 17.372], [4.14, 6.716, 11.786], [6.557, 10.28, 13.277], [3.763, 2.742, 19.093], [4.21, 9.791, 16.845], [10.211, 2.125, 11.877], [4.98, 5.125, 14.219], [6.678, 2.378, 16.802], [9.464, 6.368, 15.312], [3.518, 2.734, 16.833], [7.795, 1.134, 17.463], [1.492, 0.871, 14.176], [5.019, 1.269, 17.01], [9.268, 5.347, 19.668], [1.347, 6.279, 19.121], [2.554, 1.171, 17.292], [3.65, 10.148, 15.21], [7.71, 3.907, 17.23]]}, "structure_after_r2SCAN": {"cell_angstrom": [10.5, 10.5, 30.0], "elements": "Si O Si O O Si Si O Si O O O O Si O Si O O O O Si O Si O O Si Si Si O O O O Si O O Si O O O Si O O O Si O Si O O O O O O O Si Si O O O O O O O Si Si Si O Si O O Si O O Hf Hf Hf Hf Hf O O O Hf Hf O Hf Hf O O O O O O Hf O O O O O O Hf Hf O Hf O O O O O O Hf O O O Hf O Hf O Hf Hf O O O O O Hf O Hf O O O O O Hf Hf O Hf Hf O O O O O O O O W O Ba O O O O O Ba O W O Ba W O W O Ba O O O O O O", "tags": "111100101001000000000101111000010101001010100010101100110001111111110011222122222111221121121212111112121112121222121121221212121221122121112122111111111111111111111111", "positions_angstrom": [[6.88, 4.736, 8.953], [5.836, 2.722, 11.442], [3.039, 5.665, 11.232], [1.619, 9.238, 12.24], [0.617, 8.298, 5.635], [5.634, 7.336, 8.315], [7.045, 3.853, 11.698], [6.863, 6.361, 8.765], [0.134, 8.824, 11.712], [8.092, 10.269, 7.711], [0.619, 5.64, 5.77], [5.025, 7.966, 9.652], [3.835, 1.949, 5.144], [0.667, 4.243, 6.6], [4.625, 6.351, 7.489], [8.202, 0.136, 6.116], [4.425, 3.103, 7.386], [7.179, 9.641, 5.304], [0.771, 4.534, 8.199], [8.822, 2.155, 8.345], [4.677, 1.736, 8.224], [5.365, 4.318, 9.431], [8.435, 2.931, 6.978], [2.46, 10.011, 9.845], [10.117, 3.026, 14.394], [5.06, 8.043, 11.282], [4.65, 3.295, 10.495], [1.352, 7.004, 6.23], [7.817, 1.752, 5.993], [5.42, 7.312, 5.143], [9.778, 3.491, 6.278], [0.202, 8.718, 10.086], [3.579, 0.453, 5.787], [7.997, 2.942, 12.661], [2.006, 3.444, 6.168], [2.802, 10.163, 11.455], [9.753, 10.49, 5.636], [1.272, 7.04, 7.864], [4.206, 9.398, 11.675], [5.799, 8.831, 5.709], [2.812, 1.07, 12.141], [2.869, 7.014, 5.682], [3.622, 4.161, 11.408], [7.788, 0.97, 8.759], [6.238, 1.427, 8.548], [0.658, 9.84, 6.132], [7.753, 4.176, 10.219], [2.009, 0.063, 5.578], [0.052, 5.988, 10.17], [0.725, 9.852, 7.741], [8.127, 0.774, 10.358], [9.672, 10.109, 12.063], [3.978, 0.544, 7.365], [3.627, 3.347, 5.99], [0.154, 5.974, 11.788], [0.193, 0.778, 9.826], [5.976, 8.555, 7.302], [4.214, 4.76, 5.391], [7.401, 4.099, 7.501], [6.395, 8.261, 12.064], [10.157, 7.424, 12.332], [3.994, 2.067, 9.662], [9.561, 3.255, 12.928], [1.151, 5.887, 8.992], [9.636, 0.896, 11.024], [6.509, 5.131, 12.409], [0.945, 9.945, 9.302], [9.821, 4.782, 12.438], [4.566, 9.791, 5.226], [4.319, 6.324, 5.886], [1.73, 5.781, 12.19], [2.606, 5.862, 9.697], [6.481, 5.003, 23.189], [9.068, 3.25, 24.287], [3.818, 10.252, 24.28], [2.256, 5.041, 19.318], [9.071, 10.25, 24.285], [7.922, 1.503, 24.713], [5.072, 6.751, 22.704], [2.35, 6.752, 22.9], [1.234, 5.003, 23.191], [4.857, 6.788, 20.529], [3.663, 4.98, 20.821], [10.178, 3.12, 20.624], [9.068, 6.749, 24.287], [5.112, 5.006, 24.664], [8.989, 8.45, 20.667], [1.033, 8.51, 21.016], [-0.138, 8.505, 24.653], [6.204, 8.5, 21.054], [6.305, 10.286, 19.2], [1.235, 8.503, 23.184], [2.871, 8.898, 17.139], [7.92, 5.003, 24.715], [5.592, 9.516, 16.665], [-0.139, 4.998, 24.661], [6.283, 6.822, 19.088], [0.999, 1.49, 21.024], [2.336, 8.46, 19.07], [2.228, 1.504, 19.308], [3.663, 1.523, 20.821], [6.484, 8.498, 23.185], [3.722, 8.593, 20.558], [2.348, 3.255, 22.903], [9.021, 1.425, 20.922], [0.911, 3.2, 19.088], [6.092, 3.15, 18.989], [-0.177, 3.245, 22.705], [4.802, 3.242, 20.574], [7.602, 6.749, 22.893], [6.436, 7.132, 15.257], [5.069, 3.261, 22.704], [6.485, 1.503, 23.185], [2.347, 10.253, 22.892], [10.162, 10.211, 20.534], [5.111, 1.504, 24.652], [7.587, 1.484, 19.455], [4.865, 10.312, 20.58], [7.922, 8.496, 24.713], [6.238, 4.956, 20.97], [7.597, 3.254, 22.899], [2.671, 8.506, 24.71], [8.778, 10.328, 19.05], [3.818, 3.254, 24.29], [1.124, 10.229, 19.102], [1.232, 1.502, 23.186], [2.949, 3.243, 14.99], [2.671, 1.501, 24.711], [3.494, 6.661, 18.982], [-0.18, 10.254, 22.7], [5.112, 8.503, 24.656], [7.494, 8.638, 19.305], [7.26, 4.99, 19.132], [2.671, 5.006, 24.72], [3.82, 6.753, 24.289], [-0.217, 6.864, 20.595], [5.07, 10.248, 22.697], [6.498, 2.818, 14.997], [8.581, 3.395, 19.475], [3.71, 10.562, 18.796], [-0.173, 6.748, 22.706], [0.815, 5.006, 20.983], [-0.138, 1.498, 24.659], [7.594, 10.25, 22.903], [7.961, 7.906, 15.649], [4.826, 4.215, 16.73], [10.019, 4.608, 16.378], [8.123, 9.417, 14.749], [6.227, 1.558, 21.058], [8.1, 8.136, 17.456], [2.129, 4.638, 17.2], [4.107, 6.753, 11.767], [6.351, 10.565, 13.086], [3.434, 3.276, 18.947], [4.067, 10.284, 16.779], [10.193, 2.148, 11.886], [4.96, 5.413, 14.156], [6.381, 2.936, 16.718], [9.281, 6.784, 15.278], [3.222, 3.235, 16.714], [7.547, 1.714, 17.344], [1.403, 1.046, 14.145], [4.756, 1.774, 16.922], [8.888, 5.99, 19.537], [1.015, 6.83, 18.983], [2.255, 1.678, 17.141], [3.668, 10.586, 15.088], [7.404, 4.478, 17.112]]}, "run_times": ["melt and quench of 2 cells with the learned potential PET-MAD, 64 runs (168 atoms): 2,217 to 6,016 s each on 4 vCPUs (AMD EPYC, Intel Xeon).", "r²SCAN relaxation, 128 runs (168 atoms): 144 to 1,282 s each on 16 vCPUs (AMD EPYC, Intel Xeon).", "HSE06 single point, 4 runs (168 atoms): 447 to 1,241 s each on 16 vCPUs (AMD EPYC, Intel Xeon)."]}